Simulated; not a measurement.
{"film": "amorphous In–Ga–Zn oxide (In:Ga:Zn = 4:1:1)", "defect": "one added H", "method": "Plane-wave PAW DFT in VASP 6.6.1, with the potentials In_d, Ga_d_GW, Zn, O and H, at 450 eV, in a periodic amorphous cell of about 72 metal atoms, made self-consistent at the one k-point (¼, ¼, ¼). Each run begins with a rough one in PBEsol, which in a charged cell gives a BRMIX warning, as it starts from neutral atoms. Every run is a single point at a structure that r²SCAN relaxed in our DFT code, in a cell that a learned potential had quenched. A defect's structure is a minimum from a search about one site. It needn't be the lowest there, nor its charge the stable one. The cell has one defect for about 100 O, and a uniform background cancels any charge. Its O are matched to the perfect film's by the least movement, which also names any vacant site, and a distance from the defect is from the nearest of that site and its H. The O K edge is the absorption of X-rays by one O's 1s electron, in the dipole approximation, as the mean of three polarisations. The cell is made self-consistent, without spin, with a whole 1s electron or half of one taken from that O and from the cell, in the meta-GGA r²SCAN or LAK. With that density held, the empty levels are found at four special k-points. A line's energy is its level, plus the cost in total energy of the whole hole in the same functional, plus one constant for each method, which puts crystalline ZnO's highest peak at 537.6 eV, the median of seven published spectra, which span 1.1 eV. Lines are Gaussians, 1 eV wide at half height, and there are no vibrations or excitations of a second electron. Everything is for 528 to 548 eV. The edge is where the cross-section first reaches 0.25 Mb, the mean energy is weighted by it, and a peak is a maximum that stands out by 3% of the highest. An initial-state shift is the depth of r²SCAN's 1s level with no hole, less the mean in the perfect cell. For that, the levels of the half of the atoms that lie furthest from the defect are aligned with the perfect cell's. The O is the hydroxyl's, or at a vacancy the one within 4 Å whose level the vacancy changes most, up or down. It's compared with the O at the same site of the perfect film. A film's spectrum would be the mean over all its O. The initial-state shifts aren't corrected for the charged defect's periodic images or background. In, Ga and Zn count as bonded to O within 2.65, 2.35 and 2.5 Å, and to H within 2.45, 2.2 and 2.25, and H to O within 1.3.", "film's_making": "The film is modelled by 7 cubic, periodic and stoichiometric cells of 174 atoms, with no surface and no hydrogen of their own. A learned potential cooled each from a melt, at 10 K/ps from 1,900 to 700 K, at no pressure. 1 more of this film's cells was dropped for beginning to crystallise. r²SCAN relaxed the cells to zero pressure, though a cube keeps a shear stress of about 1 GPa, and aged them: it put a vacancy (neutral, and +2) or a proton at each O, or a hydride beside each metal atom, relaxed, undid that and relaxed again, and kept any form that was over 0.04 eV lower with no O–O or metal–metal bond. A wider search can still find lower ones. A sputtered or ALD film isn't made so, and its structure may differ.", "known_errors": "At three sites in r²SCAN with a whole hole, a 3×3×3 mesh in place of the four k-points changed the cross-section by 1% on average, and moved the edge and peaks by at most 0.1 eV, though a faint peak can come or go. No larger cell was tried, and no second code has repeated a spectrum.", "lab_check": "Six measured peaks of crystalline β-Ga₂O₃, In₂O₃ and Mg(OH)₂ were compared with our nearest ones. On the scale that we had fixed beforehand, from the highest peaks of ZnO and MgO, r²SCAN's with a whole hole were 1.0 eV off on average, or 30% of the peaks' spacing, which misses our bar of 15%. That matched different peaks of MgO, so after seeing the spectra we set the scale here on ZnO alone. On it the miss is 0.5 eV (15%) with a whole hole in either functional, which is no fresh test. Half a hole does as well on the oxides, but gives no separate first peak in the hydroxide. The heights weren't checked, and we found no measured spectrum of a film like these or of a defect.", "series": "O K edges: added H atoms in amorphous In–Ga–Zn oxide (In:Ga:Zn = 4:1:1)", "cell": {"name": "cell 2, site 136", "atoms_with_no_defect": "In48 Ga12 Zn12 O102", "side_Å": 13.23, "film's_density_g/cm³": 6.37}, "charge": "+1", "hydrogen_is": "a hydroxyl", "atoms_within_4_Å_of_the_defect_or_described_below,_by_their_numbers_in_this_cell,_xyz_in_Å": "H 174: 0.00 0.00 0.00; O 113: 0.39 -0.44 0.79; O 135: -0.13 0.46 -1.75; Ga 54: -0.58 2.13 -1.10; O 132: 0.22 2.44 0.51; In 8: 1.42 -2.07 -0.29; In 2: 1.40 1.13 1.79; Zn 65: -1.43 -1.75 1.51; O 161: -2.68 -0.22 1.19; O 148: -2.37 1.80 -0.96; O 110: 0.03 -3.03 1.03; O 126: 2.90 -0.80 -1.19; In 35: 1.69 0.24 -2.79; O 136: 1.08 -1.85 -2.63; In 30: -1.75 0.00 -3.00; Ga 49: -3.63 0.41 -0.37; O 96: 3.02 2.02 0.84; O 87: -3.23 -0.71 -1.79; O 137: 2.74 1.86 -2.10", "about_this_form": ["A wider search in r²SCAN has since found a lower form at this site and charge."], "O": "atom 113", "is": "a hydroxyl's O", "neighbours_(and_how_many_O_each_metal_has)": "In at 2.12 Å (5 O), In at 2.21 Å (6 O), Zn at 2.36 Å (5 O); H at 0.984 Å", "from_the_defect_Å": 0.98, "in_the_perfect_film": "Zn at 1.96 Å (4 O), In at 2.02 Å (5 O), In at 2.12 Å (6 O)", "moved_from_there_Å": 0.24, "initial-state_shift_in_r²SCAN_eV": 1.24, "of_which_the_change_from_the_perfect_film_eV": 1.56, "absorption_in_the_perfect_film": {"cross-section_in_Mb_at_every_0.5_eV_from_528_eV": {"r²SCAN, whole hole": "0.00 0.00 0.00 0.01 0.03 0.08 0.17 0.34 0.63 0.96 1.06 1.01 0.87 0.72 0.54 0.45 0.47 0.45 0.41 0.41 0.46 0.52 0.51 0.48 0.54 0.61 0.65 0.62 0.54 0.46 0.41 0.38 0.38 0.40 0.40 0.40 0.40 0.36 0.34 0.35 0.37", "r²SCAN, half a hole": "0.00 0.00 0.00 0.02 0.06 0.11 0.19 0.32 0.58 0.91 1.14 1.17 1.06 0.90 0.72 0.64 0.58 0.50 0.48 0.51 0.59 0.61 0.55 0.56 0.64 0.73 0.74 0.72 0.63 0.55 0.49 0.47 0.48 0.48 0.46 0.46 0.44 0.40 0.39 0.40 0.41", "LAK, whole hole": "0.00 0.00 0.00 0.01 0.03 0.09 0.19 0.39 0.71 1.02 1.07 0.96 0.79 0.66 0.51 0.45 0.47 0.43 0.39 0.39 0.44 0.50 0.49 0.47 0.52 0.58 0.60 0.58 0.53 0.45 0.41 0.37 0.38 0.39 0.39 0.39 0.38 0.35 0.34 0.35 0.37"}, "peaks_in_eV_(and_Mb)": {"r²SCAN, whole hole": "533.0 (1.06), 538.7 (0.53), 541.0 (0.65)", "r²SCAN, half a hole": "533.3 (1.18), 538.3 (0.61), 540.9 (0.74)", "LAK, whole hole": "532.8 (1.08), 538.7 (0.51), 541.0 (0.60)"}, "edge_eV": {"r²SCAN, whole hole": 531.26, "r²SCAN, half a hole": 531.28, "LAK, whole hole": 531.18}, "mean_energy_eV": {"r²SCAN, whole hole": 538.43, "r²SCAN, half a hole": 538.51, "LAK, whole hole": 538.35}}, "absorption_with_the_defect": {"cross-section_in_Mb_at_every_0.5_eV_from_528_eV": {"r²SCAN, whole hole": "0.00 0.00 0.00 0.00 0.00 0.00 0.00 0.00 0.03 0.08 0.19 0.38 0.65 0.89 0.91 0.88 0.92 1.07 1.08 0.98 0.88 0.77 0.74 0.78 0.71 0.59 0.53 0.53 0.60 0.66 0.66 0.59 0.47 0.38 0.33 0.32 0.34 0.36 0.37 0.37 0.35", "r²SCAN, half a hole": "0.00 0.00 0.00 0.00 0.00 0.00 0.00 0.02 0.05 0.10 0.19 0.35 0.62 0.85 0.90 0.84 0.77 0.73 0.76 0.88 0.90 0.80 0.84 0.99 0.99 0.83 0.69 0.71 0.81 0.91 0.94 0.82 0.64 0.51 0.43 0.44 0.44 0.43 0.44 0.44 0.40", "LAK, whole hole": "0.00 0.00 0.00 0.00 0.00 0.00 0.00 0.00 0.02 0.07 0.17 0.36 0.64 0.89 0.94 0.91 0.95 1.12 1.08 0.93 0.85 0.75 0.71 0.73 0.69 0.57 0.51 0.50 0.56 0.62 0.63 0.59 0.50 0.40 0.34 0.32 0.33 0.36 0.36 0.37 0.34"}, "peaks_in_eV_(and_Mb)": {"r²SCAN, whole hole": "534.8 (0.92), 536.7 (1.10), 539.5 (0.78), 542.8 (0.67)", "r²SCAN, half a hole": "534.9 (0.90), 537.8 (0.91), 539.7 (1.01), 542.9 (0.94)", "LAK, whole hole": "534.8 (0.95), 536.7 (1.14), 542.9 (0.63)"}, "edge_eV": {"r²SCAN, whole hole": 533.19, "r²SCAN, half a hole": 533.22, "LAK, whole hole": 533.24}, "mean_energy_eV": {"r²SCAN, whole hole": 539.36, "r²SCAN, half a hole": 539.94, "LAK, whole hole": 539.34}}, "change_from_the_perfect_film_eV": {"edge": {"r²SCAN, whole hole": 1.93, "r²SCAN, half a hole": 1.94, "LAK, whole hole": 2.06}, "mean energy": {"r²SCAN, whole hole": 0.93, "r²SCAN, half a hole": 1.44, "LAK, whole hole": 0.99}}, "run_times": ["r²SCAN ground state, with core levels and field gradients, in VASP, 2 runs (174 to 175 atoms): 924 to 1,180 s each on 16 vCPUs (AMD EPYC).", "r²SCAN single point with a core hole, and its absorption at that density, in VASP, 2 runs (174 to 175 atoms): 1,643 to 2,323 s each on 16 vCPUs (AMD EPYC, Intel Xeon).", "r²SCAN single point with half a core hole, and its absorption at that density, in VASP, 2 runs (174 to 175 atoms): 2,655 to 3,324 s each on 16 vCPUs (Intel Xeon).", "LAK single point with a core hole, and its absorption at that density, in VASP, 2 runs (174 to 175 atoms): 2,299 to 2,873 s each on 16 vCPUs (AMD EPYC, Intel Xeon).", "LAK ground state, with core levels and field gradients, in VASP, 2 runs (174 to 175 atoms): 556 to 1,114 s each on 16 vCPUs (AMD EPYC, Intel Xeon)."]}